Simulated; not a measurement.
{"formula": "SrCa2LaAu4", "space_group": "R-3m", "property": "electric field gradients and quadrupole couplings", "method": {"name": "r²SCAN", "program": "dft", "known_error": "In our tests on 74 crystals, 83 quadrupole couplings of various elements lay typically 10% from the measured ones, and within 25% four times in five, though small ones can be far off."}, "notes": ["Spin–orbit coupling is left out, which can move the gradients at and beside Au. In our tests it moved some heavy elements' by next to nothing, and Bi's in Bi₂Se₃ by over half."], "caution": "Some of these results are doubtful; see the notes after them.", "structure": {"cell": {"a": 5.237, "c": 25.698}, "sites": [["Sr", "3a", 0, 0, 0], ["Ca", "6c", 0, 0, 0.2515], ["La", "3b", 0, 0, 0.5], ["Au", "6c", 0, 0, 0.1287], ["Au", "6c", 0, 0, 0.3787]], "relaxed_in": "r²SCAN", "starting_structure": "a calculated one from the Alexandria database"}, "values": {"sites": null}, "ground_state": {"method": "r²SCAN", "program": "dft", "energy_above_hull_meV_per_atom": 38, "magnetic_order": "none"}, "notes_on_the_results": {"notes": ["The gradients are for atoms at rest. Vzz is the tensor's principal value of largest size, in 10²¹ V/m², and η its asymmetry. C_Q is the size of eQVzz/h, for ¹⁹⁷Au, which has spin 3/2 and Q = +547 mb (Stone, IAEA, INDC(NDS)-0833, 2021). A site's number counts its element's sites in the structure's order. None is given as a value, since a gradient at Au didn't settle.", "At Au1, Vzz = −1.26 along c (along its bonds to Ca and Sr) and η = 0, so ¹⁹⁷Au has C_Q = 16.7 MHz and its NQR line at 8.36 MHz. A coarser mesh of k-points changes it by 7%.", "The gradient at Au2 didn't settle, since its Vzz of about +0.80 changes by 0.73 on a coarser mesh of k-points.", "By Löwdin's projections, Au1's d orbitals hold 9.66 electrons, and dxy + dx²−y² − (dxz + dyz)/2 − dz² is −0.02, with z along the axis of Vzz. These counts move charge from anions to cations, so they compare only between sites with like neighbours, and to about 0.03 electron. A positive imbalance makes Vzz more positive, but uneven p orbitals, which aren't counted, often outweigh it.", "Vzz at other sites: Sr −0.31, Ca −0.05, La +1.70.", "At another element's site that isn't called unsure, a coarser mesh of k-points may change the gradient by up to a quarter, or by 0.04 × 10²¹ V/m² where it is small."]}, "run_times": {"this_property": ["r²SCAN single point with electric field gradients (8 atoms, 2,048 k-points, 800 eV cutoff): 76 s on 16 vCPUs (AMD EPYC).", "r²SCAN single point with electric field gradients (8 atoms, 864 k-points, 800 eV cutoff): 90 s on 4 vCPUs (AMD EPYC).", "r²SCAN single point (8 atoms, 500 k-points): 23 s on 4 vCPUs (AMD EPYC).", "Together these used 28 vCPU-minutes."]}}